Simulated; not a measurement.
{"formula": "InGaThBr6", "space_group": "P-31c", "property": "refractive index and optical absorption", "method": {"name": "r²SCAN+rVV10 by independent particles, moved to HSE06's gap, without excitons, local fields, phonons or spin–orbit coupling", "program": "dft", "known_error": "In our tests on 54 crystals with direct gaps over 1.2 eV, it missed the refractive index measured below the gap by 3% on average, while Abbe numbers were about a quarter too high, and absorption near the edge was often only half the measured."}, "notes": ["The onsets share the error of HSE06's gap. In our tests on 31 oxides and halides of Zn, Cd, Ga, In, Ge, Sn or Sb, HSE06's gap was nearly always narrower than the measured one, by 0.55 eV on average.", "The remaining notes are on the crystal's structure and ground state.", "The gap of a halide in r²SCAN+rVV10 is typically 25 to 35% too narrow, by our tests.", "With spin–orbit coupling a gap in r²SCAN+rVV10 is usually too narrow, so it needn't be nearer the real one than the gap without."], "caution": "Some of these results are doubtful; see the notes after them.", "values": {"refractive_index_at_long_wavelengths": 2.0, "electronic_permittivity": 4.02, "refractive_index_at_589_nm": 2.09, "refractive_index_at_589_nm_by_polarisation": {"across c": 2.11, "along c": 2.04}, "birefringence_at_long_wavelengths": 0.063, "birefringence_at_589_nm": 0.072, "abbe_number": 16, "onset_of_direct_absorption_at_1_per_μm_eV": 3.91, "onset_above_band_gap_eV": 0.43, "onset_of_direct_absorption_at_10_per_μm_eV": 4.24, "direct_absorption_at_589_nm_per_μm": 0, "efficiency_of_an_ideal_solar_cell_0.5_μm_thick_by_direct_absorption_percent": 0.2}, "structure": {"cell": {"a": 7.721, "c": 13.042}, "sites": [["In", "2b", 0, 0, 0], ["Ga", "2c", "1/3", "2/3", 0.25], ["Th", "2d", "2/3", "1/3", 0.25], ["Br", "12i", 0.0216, 0.3719, 0.6263]], "relaxed_in": "r²SCAN+rVV10", "starting_structure": "a calculated one from the Alexandria database"}, "ground_state": {"method": "r²SCAN+rVV10", "program": "dft", "energy_above_hull_meV_per_atom": 84, "magnetic_order": "none"}, "notes_on_the_results": {"notes": ["Every transition is moved up by 0.79 eV, which makes the least direct gap 3.71 eV, as in HSE06. The band gap in HSE06 is 3.48 eV, and without phonons nothing is absorbed between the two.", "The transition across r²SCAN+rVV10's least direct gap, at Γ, is weak: its Kane energy 2|p|²/m is 0.07 eV, as a mean over polarisations (0.00 across c and 0.22 along c). The first transition at that point whose mean Kane energy is 1 eV or more lies 0.69 eV higher.", "Some polarisation reaches 1 per μm at 3.83 eV, and at 3.93 eV all of them do, a spread of 0.10 eV. By axis, it is first reached at 3.93 eV across c and 3.83 eV along c.", "Up to 11 eV, the mean ε₂, smoothed by 0.1 eV, has peaks of 5.6 at 6.1 eV and 4.0 at 9.7 eV.", "Spin–orbit coupling, which is left out, narrows the least direct gap by 0.06 eV, and may move the onsets by as much."]}, "run_times": {"this_property": ["HSE06 single point with band energies (18 atoms, 18 k-points, bands at 3 k-points): 39 s on 32 vCPUs (Intel Xeon).", "r²SCAN+rVV10 single point with independent-particle optics (18 atoms, 48 k-points, 218 bands, k·p interpolation between the k-points): 3.8 min on 4 vCPUs (Intel Xeon).", "r²SCAN+rVV10 single point with independent-particle optics (18 atoms, 48 k-points, 1 k-point for the optics, 69 empty bands): 96 s on 4 vCPUs (Intel Xeon).", "Together these used 42 vCPU-minutes."]}}